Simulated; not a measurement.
{"formula": "SrMnIn4", "space_group": "Cmcm", "property": "relaxed structure and formation energy", "method": {"name": "r²SCAN", "program": "dft", "known_error": "On magnetic metals in our tests, it missed measured formation enthalpies by 0.08 eV per atom and volumes by 2% on average. Its competing phases and elements may have used any of our builds. Put on one zero, their energies agreed within 0.13 meV per atom in nine of ten, but about one magnetic run in fifty ended in another state."}, "notes": ["A learned potential took the relaxation's first steps, and DFT finished it. No distortion of lower symmetry was looked for, except any that an order of spins or orbitals brings, so the crystal may be unstable against one.", "The hull is built from a list of measured and predicted phases of these elements, in the same method. Most of those were relaxed by a learned potential and then loosely by DFT, which in a few left the potential's cell as it was.", "In our tests the cohesive energies of 22 transition metals missed by 0.4 eV per atom on average, and a compound carries its elements' errors in proportion.", "The states at the Fermi level are averaged over about 0.1 eV.", "A label such as In1 counts that element's sites, in the structure's order.", "Our list of phases has no other structure of this formula, so none was compared.", "r²SCAN can give a metal moments that are too large, or that the real one lacks, and can choose the wrong order."], "values": {"formation_energy_eV_per_atom": -0.296, "energy_above_hull_meV_per_atom": 46, "cohesive_energy_eV_per_atom": 2.73, "band_gap_eV": 0.0, "states_at_fermi_level_per_eV_per_atom": 0.4, "unenhanced_sommerfeld_coefficient_mJ_per_K2_per_mol_of_atoms": 0.95, "density_g_per_cm3": 6.5, "volume_Å3_per_atom": 25.61, "magnetic_order": "ferromagnetic", "kind_of_order_is_decided_in_this_method": true, "net_moment_μB_per_formula_unit": 3.75, "dimensions_of_bonding": 3, "is_polar": false, "nearest_neighbours_Å": {"Mn–In": 2.75, "In–In": 2.95, "Sr–In": 3.35}, "neighbours": {"Sr": "13 In at 3.35 to 3.83 Å and 2 Mn at 3.58 Å", "Mn": "7 In (1 at 2.75, 2 at 2.78 and 4 at 2.88 Å) and 2 Sr at 3.58 Å", "In1": "8 In (2 at 3.22, 4 at 3.23 and 2 at 3.72 Å) and 4 Sr at 3.68 Å [distorted cuboctahedron]", "In2": "1 Mn at 2.75 Å, 8 In (4 at 3.23 and 4 at 3.41 Å) and 3 Sr (1 at 3.35 and 2 at 3.83 Å) [distorted cuboctahedron]", "In3": "3 Mn (1 at 2.78 and 2 at 2.88 Å), 6 In at 2.95 to 3.45 Å and 3 Sr (2 at 3.41 and 1 at 3.76 Å)"}, "lowest_mixture_of_other_formulas": [{"formula": "SrIn4", "space_group": "I4/mmm", "share_of_atoms": 0.694, "formation_energy_eV_per_atom": -0.407, "structure_is_from": "the Materials Project"}, {"formula": "Mn3In", "space_group": "P6_3/mmc", "share_of_atoms": 0.222, "formation_energy_eV_per_atom": -0.032, "structure_is_by_analogy": true}, {"formula": "SrIn2", "space_group": "P6_3/mmc", "share_of_atoms": 0.083, "formation_energy_eV_per_atom": -0.621, "structure_is_from": "the Materials Project"}], "energy_above_that_mixture_meV_per_atom": 46}, "structure": {"cell": {"a": 4.698, "b": 17.595, "c": 7.435}, "sites": [["Sr", "4c", 0, 0.3783, 0.25], ["Mn", "4c", 0, 0.7249, 0.25], ["In", "4a", 0, 0, 0], ["In", "4c", 0, 0.5688, 0.25], ["In", "8f", 0, 0.1814, 0.0515]], "relaxed_in": "r²SCAN", "before_relaxation": {"source": "a calculated one from the Alexandria database", "space_group": "Cmcm", "cell": {"a": 4.714, "b": 17.668, "c": 7.405}, "sites": [["Sr", "4c", 0, 0.378, 0.25], ["Mn", "4c", 0, 0.7236, 0.25], ["In", "4a", 0, 0, 0], ["In", "4c", 0, 0.5698, 0.25], ["In", "8f", 0, 0.1832, 0.0499]]}}, "notes_on_the_results": {"notes": ["The formation energy is relative to fcc Sr (ferromagnetic in r²SCAN, unlike the real metal; the moments lower that metal by about 8 meV per Sr atom), antiferromagnetic δ-Mn (lower in r²SCAN than its usual form) and tetragonal In.", "The relaxed crystal is itself among the listed phases, one built by analogy with a form of SrNiIn₄."]}, "run_times": {"relaxation_and_ground_state": ["The learned potential PET-OMat, first guess at the structure, which DFT may not use (12 atoms): 10 s on 4 vCPUs (AMD EPYC).", "r²SCAN single point (12 atoms, 36 k-points, spin-polarised): 21 s on 4 vCPUs (Intel Xeon).", "r²SCAN single point, 14 runs (spin-polarised): from 10 s (12 atoms, 192 k-points, light settings) to 79 s (24 atoms, 200 k-points) on 16 vCPUs, summing to 7.4 min.", "r²SCAN relaxation, 2 runs (spin-polarised): 48 s (12 atoms, 160 k-points, 5 steps) and 63 s (24 atoms, 80 k-points, 4 steps) on 16 vCPUs (Intel Xeon).", "r²SCAN single point with band energies (12 atoms, 400 k-points, bands at 152 k-points, spin-polarised): 63 s on 16 vCPUs (Intel Xeon).", "Together these used 2.8 vCPU-hours."]}}